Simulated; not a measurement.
{"formula": "Cs2NaUBr6", "space_group": "Fm-3m", "property": "band gap", "method": {"name": "HSE06, without phonons or spin–orbit coupling", "program": "dft", "known_error": "We have no test on such magnets, and in our tests on four magnetic dioxides of actinides HSE06 missed the measured gap by 0.3 eV on average."}, "notes": ["The least direct gap is taken within one spin.", "Spin–orbit coupling, which is left out, splits a partly filled f shell, and may change this gap markedly.", "The remaining notes are on the crystal's structure and ground state.", "The ground state's moments on uranium are the spins alone, without the orbital moments that spin–orbit coupling brings. The real moments on uranium, and their order, may be quite different, or they may vanish.", "r²SCAN+U can choose the wrong magnetic order, or give one to a crystal that really has none."], "caution": "The crystal's structure or ground state is in some doubt; see the notes after the results.", "values": {"band_gap_eV": 2.95, "gap_type": "indirect, but nearly direct", "valence_top_at": "L", "conduction_bottom_at": "Γ", "least_direct_gap_eV": 2.98, "least_direct_gap_at": "Γ", "band_gap_with_spin_orbit_eV": null, "sizes_of_the_largest_moments_within_atomic_spheres_μB": {"U": 2.77}}, "structure": {"cell": {"a": 11.56}, "sites": [["Cs", "8c", 0.25, 0.25, 0.25], ["Na", "4a", 0, 0, 0], ["U", "4b", 0.5, 0.5, 0.5], ["Br", "24e", 0.2494, 0, 0]], "relaxed_in": "r²SCAN+U (U = 1 eV on uranium)", "starting_structure": "a calculated one from the Alexandria database"}, "ground_state": {"method": "r²SCAN+U", "program": "dft", "energy_above_hull_meV_per_atom": 2, "band_gap_eV": 2.5, "band_gap_with_spin_orbit_eV": 2.18, "magnetic_order": "ferromagnetic", "kind_of_order_is_decided_in_this_method": false}, "notes_on_the_results": {"notes": ["Both edges belong to the majority spin.", "HSE06 with spin–orbit coupling isn't set up here for magnets. The change that the coupling makes in r²SCAN+U would leave a gap of 2.63 eV, but what it does to this partly filled shell there needn't hold in HSE06.", "The remaining notes are on the crystal's structure and ground state.", "The magnetic order is undecided, since the lowest states are too close to rank with confidence. The spins lie 8.2 Å or more apart and hardly couple, so they would be paramagnetic at all but the lowest temperatures.", "The gap depends on the order: in r²SCAN+U and on the same k-points, another state, with opposed spins and no net moment, has a gap that is 0.07 eV wider."]}, "run_times": {"this_property": ["HSE06 single point with band energies, 2 runs (10 atoms, 16 k-points, bands at 2 k-points, spin-polarised): 56 s to 1.7 min each on 16 vCPUs (Intel Xeon).", "PBEsol+U single point, 3 runs (10 atoms, 2×2×2 k-mesh, spin-polarised): 4 to 28 s each on 4 vCPUs, summing to 37 s.", "PBEsol+U search for the lowest filling of the orbitals (10 atoms, 2×2×2 k-mesh, spin-polarised, light settings): 2.3 min on 4 vCPUs (Intel Xeon).", "Together these used 53 vCPU-minutes."]}}